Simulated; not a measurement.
{"formula": "Na3Pr2SmSe6", "space_group": "C2/m", "property": "band gap", "method": {"name": "HSE06, without phonons or spin–orbit coupling", "program": "our DFT code", "known_error": "In our tests on six semiconductors with 4f electrons in the core, HSE06's gap was narrower than the measured one, mostly an edge of absorption, by 0.35 eV on average and by up to 0.6."}, "notes": ["HSE06's band edges were sought on its k-mesh, at points where the ground state's bands lie at or near their edges, and where its own levels pointed to a narrower gap. So a place that symmetry doesn't fix is usually taken from those bands, and is only rough.", "Real 4f levels can lie within the gap, and absorb light below it.", "Coordinates of k are in the reciprocal axes of the conventional cell.", "The remaining notes are on the crystal's structure and ground state.", "Pr and Sm are calculated as trivalent, with their 4f electrons held in the core, so those moments and levels are left out. Their PAW files are pslibrary's, regenerated with an added f projector that was set by agreement with VASP.", "Sm's empty 4f level may really lie below the conduction band, and narrow the gap."], "structure": {"cell": {"a": 7.364, "b": 12.753, "c": 7.307, "beta": 109.63}, "sites": [["Na", "2a", 0, 0, 0], ["Na", "4g", 0, 0.3327, 0], ["Pr", "4h", 0, 0.1666, 0.5], ["Sm", "2d", 0, 0.5, 0.5], ["Se", "4i", 0.252, 0, 0.7402], ["Se", "8j", 0.2443, 0.3359, 0.7408]], "relaxed_in": "r²SCAN+rVV10", "starting_structure": "a calculated one from the Alexandria database"}, "values": {"band_gap_eV": 2.52, "gap_type": "indirect", "valence_top_at": "near k = (0, 0.4, 0)", "conduction_bottom_at": "zone-boundary point k = (0, 1, 0)", "least_direct_gap_eV": 2.9, "least_direct_gap_at": "zone-boundary point k = (0.5, 0.5, −0.5)"}, "ground_state": {"method": "r²SCAN+rVV10", "program": "our DFT code", "energy_above_hull_meV_per_atom": 1, "band_gap_eV": 2.08, "magnetic_order_without_4f_moments": "none"}, "notes_on_the_results": {"notes": ["At their nearest, the two edges' k-points lie 0.30 Å⁻¹ apart."]}, "run_times": {"this_property": ["Our DFT code, HSE06 single point with band energies (12 atoms, 30 k-points, bands at 7 k-points): 6.1 min on 16 vCPUs (Intel Xeon)."]}}